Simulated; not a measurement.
{"reaction": "Pt(PMe3)2 → Pt(PMe3) + PMe3", "what": "Loss of PMe3 from bis(trimethylphosphine)platinum as a neutral molecule, in the gas", "ligands": {"PMe3": "trimethylphosphine"}, "about": "Each species is calculated as one uncharged molecule in vacuum, in its lowest form found, whatever its form in a real solid, liquid or vapour. Molecules are chosen to fill series, and some have never been made.", "series": ["Loss of PMe3 from M(PMe3)2 as a neutral molecule, in the gas", "Loss of L from PtL2 as a neutral molecule, in the gas", "Loss of PMe3 from Pt(PMe3)ₙ as a neutral molecule, in the gas"], "method": {"program": "The DFT code, in Gaussian basis sets, with all electrons and scalar relativity (X2C).", "structures": "Shapes, conformers and spins were searched with the learned potential OrbMol-v2. The lowest few of each spin were then relaxed in PBE0-D3(BJ), which also gave the harmonic vibrations. That used x2c-TZVPPall on C and H, and the energies' basis on other atoms.", "energies": "Single points on those structures, each with a search for lower electronic states, in x2c-TZVPPall (quadruple zeta from K on) with added diffuse functions, and with no counterpoise correction. Open shells are unrestricted, and so is a singlet where that lowers it. Each species has the spin that is lowest in ωB97M-V, which is the main method. ωB97M(2) is a double hybrid. Its second-order term can fail badly for a partly filled d shell, above all in the first row.", "CCSD(T)": "On restricted Hartree–Fock orbitals, in x2c-TZVPPall, plus MP2's change on going to x2c-QZVPPall with added diffuse functions. Hf to Hg instead have cc-pwCVTZ-PP and cc-pwCVQZ-PP, with core potentials. The valence is correlated, with any shells just under it, and the rest is frozen. It isn't extrapolated to a complete basis.", "thermal_terms": "An ideal gas at 1 bar, of rigid rotors with PBE0-D3(BJ)'s unscaled harmonic vibrations. The entropy of modes under about 100 cm⁻¹ is damped by Grimme's formula. Only one conformer counts, so entropies and free energies of floppy molecules are rough. All the methods share these terms, and the spin–orbit shift.", "charges_and_bond_orders": "Intrinsic charges and spin populations come from the DFT code's own form of intrinsic atomic orbitals, and bond orders are Wiberg–Mayer indices in similar orbitals.", "spin_orbit_coupling": "Its shift is that of self-consistent two-component PBE0, in a triple-zeta basis with spin–orbit core potentials on heavy atoms. A light degenerate radical has its first-order lowering instead, and a free F, Cl or Br atom has its hydride's shift plus that lowering (an atom's from the DFT code's built-in PBE atom)."}, "check_against_measurements": "This reaction counts as unchecked, as the check had too few cases like it. On 25 measured binding enthalpies of neutral ligands (mostly CO on transition metals, and amines and ethers on group 13), ωB97M-V is off by a mean of 13 kJ/mol (12%), and misses the marks that were set beforehand.", "check_of_the_search": "Of 139 random reactions that were searched again, with 2.5 times the effort and other random starts, 0 of 263 species and 2 of 32 saddles came out over 4 kJ/mol lower. The largest fall in a barrier was 41 kJ/mol (13%). The reaction enthalpies moved by a mean of 0.1 kJ/mol (0.04%). That leaves out 1 whose repeat hadn't ended.", "products_less_reactants": {"enthalpy_at_298_K_kJ_per_mol": {"ωB97M-V": 212.4, "PBE0-D3(BJ)": 221.4, "r²SCAN-D4": 220.3, "ωB97M(2)": 224.5, "CCSD(T)": 211.7}, "agreement": "The 5 values agree on its sign. They span 13 kJ/mol, or 6% of ωB97M-V's.", "its_parts_kJ_per_mol": {"ωB97M-V electronic energy": 215.6, "spin–orbit shift": 2.9, "PBE0-D3(BJ) zero-point energy": -4.1, "heating to 298 K": -2.0}, "PBE0-D3(BJ)_entropy_at_298_K_J_per_mol_K": 164, "ωB97M-V_Gibbs_energy_at_1_bar_kJ_per_mol": {"298 K": 163, "500 K": 127, "700 K": 92}, "D3(BJ)_dispersion's_part_of_PBE0's_value_kJ_per_mol": 14.9}, "the_broken_bond_in_PBE0-D3(BJ)": {"ligand": "PMe3", "distances_Å": {"Pt–P": 2.228}, "bond_order": 0.62, "relaxed_force_constant_N_per_m": 206, "ligand's_intrinsic_charge_e": 0.24, "ligand's_Bader_charge_e": 0.27, "electronic_energy_to_part_the_unrelaxed_fragments_kJ_per_mol": 247, "their_relaxation_afterwards_kJ_per_mol": {"the rest": -21, "the ligand": -2}}, "ceilings_on_the_rate": {"method": "A rough ceiling, as no path was searched: the equilibrium constant, times the rate at which the two products would rejoin if every collision of hard spheres 5 Å across did so, and at most kT/h. A barrier to rejoining, a change of spin or the need to line up makes the real rate lower, perhaps by powers of ten. It's the forward rate alone, in the high-pressure limit, so a small molecule at a reactor's pressure can be far slower, and a surface far faster. The rates aren't checked against measurements, and an error of 10 kJ/mol changes one 8-fold at 300 °C. The methods share their entropies, whose error can be tenfold too, and isn't in the spread.", "200 °C": {"log10_of_the_rate_per_s": {"ωB97M-V": -4.9, "PBE0-D3(BJ)": -5.9, "r²SCAN-D4": -5.8, "ωB97M(2)": -6.2, "CCSD(T)": -4.8}, "spread_across_methods_in_powers_of_ten": 1.4, "in_ωB97M-V": {"set_by": "the products' parting", "ΔH_kJ_per_mol": 210, "log10_of_the_prefactor_of_exp(−ΔH/RT)_per_s": 18.2}}, "300 °C": {"log10_of_the_rate_per_s": {"ωB97M-V": -0.8, "PBE0-D3(BJ)": -1.6, "r²SCAN-D4": -1.5, "ωB97M(2)": -1.9, "CCSD(T)": -0.7}, "spread_across_methods_in_powers_of_ten": 1.2, "in_ωB97M-V": {"set_by": "the products' parting", "ΔH_kJ_per_mol": 208, "log10_of_the_prefactor_of_exp(−ΔH/RT)_per_s": 18.2}}, "400 °C": {"log10_of_the_rate_per_s": {"ωB97M-V": 2.1, "PBE0-D3(BJ)": 1.4, "r²SCAN-D4": 1.5, "ωB97M(2)": 1.2, "CCSD(T)": 2.2}, "spread_across_methods_in_powers_of_ten": 1.0, "in_ωB97M-V": {"set_by": "the products' parting", "ΔH_kJ_per_mol": 206, "log10_of_the_prefactor_of_exp(−ΔH/RT)_per_s": 18.1}}}, "species": [{"species": "Pt(PMe3)2", "name": "bis(trimethylphosphine)platinum", "formula": "C6H18P2Pt", "spin": "singlet", "starts_relaxed": {"by the learned potential": 32, "by DFT, until clearly higher": 2}, "in_PBE0-D3(BJ)": {"bonds_to_the_centre": [{"ligand": "PMe3", "count": 2, "distances_Å": {"Pt–P": 2.228}, "bond_order": 0.62, "relaxed_force_constant_N_per_m": 206, "ligand's_intrinsic_charge_e": 0.24}], "angles_degrees": {"P–Pt–P": [180]}, "centre's_charge_e": {"intrinsic": -0.49, "Bader": -0.54}, "dipole_moment_D": 0.01, "highest_filled_level_eV": -5.05, "orbital_gap_eV": 4.8, "zero_point_energy_kJ_per_mol": 600.7, "entropy_at_298_K_J_per_mol_K": 520, "strongest_harmonic_infrared_bands_[cm⁻¹,km/mol]": [[342, 109], [954, 503], [1302, 77], [3046, 128], [3139, 81]], "atoms_Å": "Pt 0.000 0.000 0.000; C 3.277 -1.058 -0.289; P 1.995 0.037 -0.991; C 2.861 1.645 -1.020; C 2.035 -0.434 -2.755; H 4.218 -0.975 -0.838; H 2.925 -2.089 -0.324; H 3.440 -0.792 0.756; H 3.827 1.569 -1.525; H 3.012 1.989 0.003; H 2.239 2.377 -1.535; H 1.646 -1.446 -2.864; H 1.389 0.239 -3.319; H 3.050 -0.388 -3.158; C -2.565 1.532 1.734; P -1.993 -0.037 0.995; C -3.419 -0.491 -0.052; C -2.182 -1.193 2.395; H -3.548 1.420 2.198; H -1.844 1.858 2.484; H -2.614 2.296 0.959; H -3.254 -1.485 -0.468; H -3.494 0.214 -0.880; H -4.352 -0.485 0.518; H -3.187 -1.145 2.820; H -1.450 -0.945 3.164; H -1.980 -2.207 2.052"}}, {"species": "Pt(PMe3)", "name": "(trimethylphosphine)platinum", "formula": "C3H9PPt", "spin": "singlet", "spins_tried": ["singlet", "triplet"], "starts_relaxed": {"by the learned potential": 38, "by DFT, until clearly higher": 2}, "in_PBE0-D3(BJ)": {"bonds_to_the_centre": [{"ligand": "PMe3", "count": 1, "distances_Å": {"Pt–P": 2.084}, "bond_order": 1.12, "relaxed_force_constant_N_per_m": 385, "ligand's_intrinsic_charge_e": 0.49}], "centre's_charge_e": {"intrinsic": -0.49, "Bader": -0.62}, "dipole_moment_D": 2.52, "highest_filled_level_eV": -5.41, "orbital_gap_eV": 4.13, "zero_point_energy_kJ_per_mol": 301.1, "entropy_at_298_K_J_per_mol_K": 369, "strongest_harmonic_infrared_bands_[cm⁻¹,km/mol]": [[698, 30], [950, 40], [969, 197], [1302, 43], [3049, 40]], "atoms_Å": "Pt 0.000 0.000 0.000; C 2.599 1.909 0.744; P 1.706 1.044 -0.586; C 3.018 0.044 -1.358; C 1.442 2.365 -1.812; H 2.912 1.187 1.497; H 3.476 2.427 0.345; H 1.932 2.630 1.215; H 3.342 -0.726 -0.660; H 3.870 0.672 -1.632; H 2.622 -0.443 -2.248; H 0.745 3.097 -1.406; H 1.005 1.937 -2.714; H 2.387 2.855 -2.059"}}, {"species": "PMe3", "name": "trimethylphosphine", "formula": "C3H9P", "smiles": "CP(C)C", "spin": "singlet"}], "run_times": ["search over shapes, conformers and spins, with the learned potential OrbMol-v2, 3 runs (13 to 27 atoms): 17 to 163 s each on 4 vCPUs (AMD EPYC).", "PBE0-D3(BJ) relaxations and vibrations, in the DFT code (27 atoms): 306 s on 16 vCPUs (AMD EPYC).", "single points in four functionals, with PBE0's charges and bond orders, in the DFT code (27 atoms): 172 s on 16 vCPUs (AMD EPYC).", "PBE0-D3(BJ) relaxations and vibrations, in the DFT code (14 atoms): 289 s on 8 vCPUs (AMD EPYC).", "single points in four functionals, with PBE0's charges and bond orders, in the DFT code (14 atoms): 343 s on 8 vCPUs (AMD EPYC).", "PBE0-D3(BJ) relaxations and vibrations, in the DFT code (13 atoms): 23 s on 4 vCPUs (AMD EPYC).", "single points in four functionals, with PBE0's charges and bond orders, in the DFT code (13 atoms): 56 s on 4 vCPUs (AMD EPYC).", "PBE0 single points without and with spin–orbit coupling, in the DFT code (27 atoms): 32 s on 8 vCPUs (AMD EPYC).", "CCSD(T) in a triple-zeta basis, and MP2 in a quadruple-zeta one, in the DFT code (27 atoms): 39 s on one H200.", "PBE0 single points without and with spin–orbit coupling, in the DFT code, 2 runs (13 to 14 atoms): 5 to 24 s each on 4 vCPUs (AMD EPYC).", "CCSD(T) in a triple-zeta basis, and MP2 in a quadruple-zeta one, in the DFT code, 2 runs (13 to 14 atoms): 18 to 196 s each on 16 vCPUs (AMD EPYC).", "PBE0-D3(BJ) single points of the two unrelaxed fragments, in the DFT code (14 atoms): 37 s on 8 vCPUs (AMD EPYC)."]}